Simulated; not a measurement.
{"formula": "Cs3PrTb2S6", "space_group": "C2/m", "property": "relaxed structure and formation energy", "method": {"name": "r²SCAN+rVV10", "program": "our DFT code"}, "notes": ["A learned potential took the relaxation's first steps, and DFT finished it. No distortion of lower symmetry was looked for, except any that an order of spins or orbitals brings, so the crystal may be unstable against one.", "The hull is built from a list of measured and predicted phases of these elements, in the same method. Most of those were relaxed by a learned potential and then loosely by DFT, which in a few left the potential's cell as it was.", "A label such as Cs1 counts that element's sites, in the structure's order.", "The formation energy is relative to bcc Cs, double hcp Pr, hcp Tb (taken without spin, though weak 5d moments would lower that metal by about 20 meV per atom in r²SCAN with 4f frozen) and orthorhombic S₈.", "Our list of phases has no other structure of this formula, so none was compared.", "Pr and Tb are calculated as trivalent, with their 4f electrons held in the core, so those moments and levels are left out. Their PAW files are pslibrary's, regenerated with an added f projector that was set by agreement with VASP.", "Holding 4f in the core leaves false steps in formation energy from one lanthanide to the next. The energy above the hull mostly cancels these steps. A frozen 4f shell overstates the lanthanides' contraction. In our r²SCAN tests against measured cells, insulators' volumes were typically 2% too large with Pr or Nd and 1 to 2% too small with Dy to Tm, against 0.5% too large with Y, La or Lu.", "The gap in r²SCAN+rVV10 is usually too narrow, but the 4f levels that are left out, above all Pr's and Tb's, can really lie inside a wide gap, and make the real one narrower still."], "values": {"formation_energy_eV_per_atom": -2.153, "energy_above_hull_meV_per_atom": 6, "band_gap_eV": 2.4, "gap_is_direct": false, "least_direct_gap_eV": 2.67, "density_g_per_cm3": 4.89, "volume_Å3_per_atom": 29.7, "magnetic_order_without_4f_moments": "none", "dimensions_of_bonding": 3, "is_polar": false, "nearest_neighbours_Å": {"Tb–S": 2.78, "Pr–S": 2.87, "Cs–S": 3.43}, "neighbours": {"Cs1": "6 S (2 at 3.43 and 4 at 3.50 Å)", "Cs2": "6 S (2 at 3.44, 2 at 3.49 and 2 at 3.50 Å)", "Pr": "6 S at 2.87 Å [PrS₆ octahedron, angles 85 to 95°]", "Tb": "6 S (4 at 2.78 and 2 at 2.79 Å) [TbS₆ octahedron, angles 84 to 94°]", "S1": "2 Tb at 2.78 Å, 1 Pr at 2.87 Å and 3 Cs (1 at 3.43 and 2 at 3.49 Å)", "S2": "2 Tb at 2.78 and 2.79 Å, 1 Pr at 2.87 Å and 3 Cs (1 at 3.44 and 2 at 3.50 Å)"}, "lowest_mixture_of_other_formulas": [{"formula": "CsTbS2", "space_group": "P6_3/mmc", "share_of_atoms": 0.667, "formation_energy_eV_per_atom": -2.178, "structure_is_from": "the Materials Project"}, {"formula": "CsPrS2", "space_group": "P6_3/mmc", "share_of_atoms": 0.333, "formation_energy_eV_per_atom": -2.123, "structure_is_from": "the Materials Project"}], "energy_above_that_mixture_meV_per_atom": 6}, "structure": {"cell": {"a": 7.154, "b": 12.392, "c": 8.385, "beta": 106.52}, "sites": [["Cs", "2a", 0, 0, 0], ["Cs", "4g", 0, 0.3351, 0], ["Pr", "2d", 0, 0.5, 0.5], ["Tb", "4h", 0, 0.1668, 0.5], ["S", "4i", 0.2186, 0, 0.6851], ["S", "8j", 0.2336, 0.3284, 0.6859]], "relaxed_in": "r²SCAN+rVV10", "before_relaxation": {"source": "a calculated one from the Alexandria database", "space_group": "C2/m", "cell": {"a": 7.238, "b": 12.537, "c": 8.437, "beta": 106.62}, "sites": [["Cs", "2a", 0, 0, 0], ["Cs", "4g", 0, 0.3344, 0], ["Pr", "2d", 0, 0.5, 0.5], ["Tb", "4h", 0, 0.1667, 0.5], ["S", "4i", 0.2188, 0, 0.6836], ["S", "8j", 0.2326, 0.3288, 0.6841]]}}, "notes_on_the_results": {"notes": ["Through its 6 S, Pr shares edges with 6 Tb. Through its 6 S, Tb shares edges with 3 Pr and 3 Tb. That count leaves out Cs.", "No moments survive from a start with parallel spins.", "The band gap is indirect, from Γ to the zone-boundary point k = (0, 1, 0). The least direct gap lies at a point near k = (0.5, 0.39, −0.5). Here k is in the reciprocal axes of the conventional cell."], "on_the_method": {"known_error": "On compounds with a large volume per atom in our tests, it missed measured formation enthalpies by 0.06 eV per atom and volumes by 1.7% on average. Its competing phases and elements may have used any of our builds. Put on one zero, their energies agreed within 0.13 meV per atom in nine of ten, but about one magnetic run in fifty ended in another state."}}, "run_times": {"relaxation_and_ground_state": ["The learned potential PET-OMat, first guess at the structure, which DFT may not use (12 atoms): 6 s on 4 vCPUs (Intel Xeon).", "Our DFT code, r²SCAN+rVV10 single point (12 atoms, 24 k-points, spin-polarised): 9 s on 4 vCPUs (AMD EPYC).", "Our DFT code, r²SCAN+rVV10 single point (12 atoms, 108 k-points): 11 s on 16 vCPUs (Intel Xeon).", "Our DFT code, r²SCAN+rVV10 relaxation (12 atoms, 24 k-points, 5 steps): 11 s on 16 vCPUs (Intel Xeon).", "Our DFT code, r²SCAN+rVV10 single point with band energies, 3 runs (12 atoms, 30 k-points): from 7 s (bands at 36 k-points) to 11 s (bands at 51 k-points) on 16 vCPUs (Intel Xeon), summing to 27 s.", "Together these used 14 vCPU-minutes."]}}